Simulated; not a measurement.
{"formula": "CaTi2O2(PO4)2", "space_group": "Fdd2", "property": "orbital make-up of the electronic states", "method": {"name": "r²SCAN, with Löwdin's projections of the states", "program": "our DFT code", "known_error": "In our tests on 61 crystals, our DFT code and VASP agreed within 0.05 eV on a centre and 1 point on a share nine times in ten, but another choice of orbitals often changes a share by 10 to 60% of itself, and typically moves a centre by 0.1 eV, or by 0.3 for an early metal's d and 0.7 for a metal's p."}, "notes": ["Our DFT code projects the states on free atoms' orbitals, made orthogonal by Löwdin's method, and our own script averages over energy, so counts and shares are approximate.", "A shell's centre is the mean energy of the middle 80% of its filled states, over all its element's atoms, and its marks are the means around their 10% and 90% points. Its count includes its share of the bonds, so a formally empty shell has one too.", "What a shell has below the lowest energy that is counted, as in the 2s bands of N, O and F, is left out, so its count can be short.", "Energies are from the valence-band top, and states are counted down to −12 eV. A shell may have gaps between its marks, so its centre is a mean and needn't be a level. Weight in a distant band can pull a mark far out, and the centre too.", "The shares of the highest filled and the lowest empty state are means over any states that are degenerate with them. Those within 0.3 eV can differ, since a flatter band nearby can outweigh that state.", "The rest of the states lies in shells that aren't named, such as most elements' outer s, or in no orbital, as between the atoms. Most metals' empty p shells aren't projected on, so their neighbours' counts and shares take in part of that weight.", "The empty d shell of Ca is projected on for the shares, and not for the counts.", "The d shell of Ca is wide enough to take in part of the neighbours' states, so its weight in the filled states can be too high.", "The remaining notes are on the crystal's structure and ground state.", "In a wide-gap oxide of Ti, V, Nb, Ta, Mo or W, the gap in r²SCAN is typically 0 to 15% below the measured edge of absorption, by our tests."], "structure": {"cell": {"a": 11.732, "b": 16.102, "c": 7.223}, "sites": [["Ca", "8a", 0, 0, 0], ["Ti", "16b", 0.1152, 0.1201, 0.6108], ["P", "16b", 0.0002, 0.2081, 0.9953], ["O", "16b", 0.0001, 0.4171, 0.9955], ["O", "16b", 0.0117, 0.15, 0.828], ["O", "16b", 0.0141, 0.3482, 0.6659], ["O", "16b", 0.1045, 0.2347, 0.4766], ["O", "16b", 0.1071, 0.2631, 0.0139]], "relaxed_in": "r²SCAN", "starting_structure": "a calculated one from the Materials Project"}, "values": {"filled_shells": {"Ti 3d": {"electrons_per_atom": 1.9, "centre_eV": -3.01, "lower_mark_eV": -6.1, "upper_mark_eV": -0.8}, "P 3p": {"electrons_per_atom": 1.0, "centre_eV": -5.61, "lower_mark_eV": -6.3, "upper_mark_eV": -3.3}, "O 2p": {"electrons_per_atom": 5.0, "centre_eV": -2.94, "lower_mark_eV": -6.3, "upper_mark_eV": -0.8}}, "shares_within_0.3_eV_of_the_valence_band_top_percent": {"O 2p": 88, "Ti 3d": 9, "the rest": 2}, "shares_within_0.3_eV_of_the_conduction_band_bottom_percent": {"Ti 3d": 89, "O 2p": 7, "P 3p": 1, "the rest": 2}, "shares_of_the_highest_filled_state_percent": {"O 2p": 91, "Ti 3d": 7, "the rest": 2}, "shares_of_the_lowest_empty_state_percent": {"Ti 3d": 90, "O 2p": 5, "Ca 3d": 1, "P 3p": 1, "the rest": 4}}, "ground_state": {"method": "r²SCAN", "program": "our DFT code", "energy_above_hull_meV_per_atom": 44, "magnetic_order": "none"}, "run_times": {"this_property": ["Our DFT code, r²SCAN single point with density of states, 2 runs (30 atoms, 5×5×5 k-mesh, 10×10×10 k-mesh for the density of states): 90 s to 2.8 min each on 16 vCPUs (AMD EPYC).", "Of these, the runs added for the analysis of the shells (methods run: r²SCAN) used 45 vCPU-minutes.", "Of these, the runs added for the analysis of the band edges (methods run: r²SCAN) used 24 vCPU-minutes.", "A calculation may also rest on runs that weren't added for it."]}}